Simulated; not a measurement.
{"formula": "Mn3FeNb8O24", "space_group": "P2", "property": "band gap and magnetic moments under pressure", "method": {"name": "r²SCAN+U (U = 1.7 eV on Mn and 2.5 eV on Fe), from cells of slightly less and more volume with the shape and atoms relaxed, at 0 K", "program": "dft", "known_error": "In our tests of r²SCAN on nine mostly stiff crystals without moments, the gap's dE/d ln V was on average 1.0 eV from the measured one and its dE/dP 7 meV per GPa, though a soft crystal's error per GPa can be many times that, and those tests say nothing of a magnet's slopes."}, "notes": ["The remaining notes are on the crystal's structure and ground state.", "In our tests on oxides, the gap in r²SCAN with a U missed measured ones by 0.5 eV on average, and was about as often too wide as too narrow.", "r²SCAN+U can choose the wrong magnetic order, or give one to a crystal that really has none."], "caution": "Some of these results are doubtful; see the notes after them.", "values": {"gap_slope_with_pressure_meV_per_GPa": -34.2, "gap_slope_with_log_volume_eV": 5.09, "least_direct_gap_slope_with_log_volume_eV": 5.2, "log_moment_slope_with_log_volume": 0.1, "hydrostatic_bulk_modulus_GPa": 149}, "structure": {"cell": {"a": 5.072, "b": 5.781, "c": 14.413, "beta": 90.27}, "sites": [["Mn", "1a", 0, 0, 0], ["Mn", "1b", 0, 0.4931, 0.5], ["Mn", "1c", 0.5, 0.6436, 0], ["Fe", "1d", 0.5, 0.1491, 0.5], ["Nb", "2e", 0.0032, 0.0027, 0.6604], ["Nb", "2e", 0.0065, 0.5037, 0.8374], ["Nb", "2e", 0.4955, 0.6388, 0.3392], ["Nb", "2e", 0.4939, 0.1388, 0.163], ["O", "2e", 0.1535, 0.7052, 0.918], ["O", "2e", 0.1555, 0.2024, 0.5812], ["O", "2e", 0.1671, 0.1937, 0.2456], ["O", "2e", 0.1674, 0.6943, 0.2569], ["O", "2e", 0.1836, 0.7201, 0.5979], ["O", "2e", 0.1882, 0.2226, 0.9008], ["O", "2e", 0.3115, 0.421, 0.0992], ["O", "2e", 0.3183, 0.9212, 0.4036], ["O", "2e", 0.3324, 0.9481, 0.7437], ["O", "2e", 0.3335, 0.4492, 0.7548], ["O", "2e", 0.3462, 0.9382, 0.0821], ["O", "2e", 0.3508, 0.435, 0.4195]], "relaxed_in": "r²SCAN+U (U = 1.7 eV on Mn and 2.5 eV on Fe)", "starting_structure": "a calculated one from the Materials Project"}, "ground_state": {"method": "r²SCAN+U", "program": "dft", "energy_above_hull_meV_per_atom": 1, "band_gap_eV": 2.06, "magnetic_order": "ferrimagnetic", "kind_of_order_is_decided_in_this_method": false}, "notes_on_the_results": {"notes": ["With 2% less and more volume (steps of 0.02 in ln V), and the shape and atoms relaxed, in the same magnetic order, the pressure changes by +3.11 and −2.84 GPa, which is a bulk modulus of 149 GPa. Each 1% of volume changes a by 0.27%, b by 0.44% and c by 0.29%, and the angles too.", "The r²SCAN+U gap changes by −99 meV when squeezed and by +104 meV when stretched, so dE/d ln V is 5.09 eV and dE/dP is −34.2 meV per GPa.", "The least direct gap changes by −102 meV when squeezed and by +106 meV when stretched, so its dE/d ln V is 5.20 eV and its dE/dP is −35.0 meV per GPa.", "The integral of the spin density's size, which is 0.52 μB per atom, changes by −0.22% when squeezed and by +0.20% when stretched, so d ln m/d ln V is 0.10. The net moment doesn't change.", "Its elastic constants didn't settle whether the structure is mechanically stable, and these results are for it with its symmetry kept.", "The remaining notes are on the crystal's structure and ground state.", "The magnetic order is undecided, since the lowest states are too close to rank with confidence.", "The gap depends on the order: in r²SCAN+U and on the same k-points, another state, with opposed spins and no net moment, has a gap that is 0.05 eV wider."]}, "run_times": {"this_property": ["r²SCAN+U relaxation in a fixed cell, 7 runs (36 atoms, 100 k-points, spin-polarised): from 3.8 min to 13 min (both of those: 7 steps) on 16 vCPUs, summing to 54 min.", "r²SCAN+U single point with band energies, 3 runs (36 atoms, 100 k-points, bands at 57 k-points, spin-polarised): 1.7 to 3.3 min each on 16 vCPUs (Intel Xeon), summing to 7.8 min.", "Together these used 16 vCPU-hours."]}}